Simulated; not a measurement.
{"formula": "VNiPt6", "space_group": "P4/mmm", "property": "altermagnetism and spin splitting", "method": {"name": "r²SCAN", "program": "dft", "known_error": "Its classing of a given order agreed with a second analysis for all 137 antiferromagnets in our tests, so it is as sure as the calculated order and structure."}, "notes": ["In the calculated order, spins are opposed in all of the Ni–Ni pairs at 3.88 Å and in all of the V–V pairs at 3.88 Å. The real crystal's pattern can be another.", "The values leave out spin–orbit coupling.", "The remaining notes are on the crystal's structure and ground state.", "r²SCAN can give a metal moments that are too large, or that the real one lacks, and can choose the wrong order."], "structure": {"cell": {"a": 3.875, "c": 7.725}, "sites": [["V", "1a", 0, 0, 0], ["Ni", "1b", 0, 0, 0.5], ["Pt", "1c", 0.5, 0.5, 0], ["Pt", "1d", 0.5, 0.5, 0.5], ["Pt", "4i", 0, 0.5, 0.248]], "relaxed_in": "r²SCAN", "starting_structure": "a calculated one from the Alexandria database"}, "values": {"is_altermagnet": false, "largest_spin_moment_within_a_sphere_μB": 1.27}, "ground_state": {"method": "r²SCAN", "program": "dft", "energy_above_hull_meV_per_atom": 0, "magnetic_order": "antiferromagnetic"}, "notes_on_the_results": {"notes": ["It isn't an altermagnet, since a translation takes one spin's atoms to the other's, which makes the two spins' bands the same at every k-point. None of the orders that were searched is one."]}}